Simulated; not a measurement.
{"material": "amorphous SiO₂/largely crystalline HfO₂ with an oxide layer of 50% Na and 50% Ti", "family": "dipole layers between amorphous silica and largely crystalline hafnia", "design": {"dopant": "Ti", "codopant": "Na", "share": 50}, "added_cations_1e14_per_cm2": {"Na": 3.63, "Ti": 3.63}, "method": "Learned potentials made this structure. NEP89 quenched the two films, and PET-MAD relaxed them, and then, with every mass set to 25 u, melted the middle of the stack at 5000 K, held it at 3200 K for 4.5 ps, cooled it to 1400 K in 9 ps and then to 100 K, and relaxed it. r²SCAN at 500 eV (PAW, Γ point, dipole correction) then relaxed it for up to 12 steps, towards 0.12 eV/Å. Atoms tagged 0 stayed where the potentials put them, and those tagged 2 moved as one body. The undoped stacks' and crystalline oxides' values were calculated beforehand in the DFT code, with the same PAW files. A threshold shift is the vacuum step of a blank, which is the same stack with a layer of HfO₂, less this stack's.", "check_against_measurements": "This method missed its check: for six elements, differences between mean shifts were 0.32 V off, where 0.25 was allowed and predicting no change gives 0.44. That supports a large change's direction, and not its size. The other quantities are unchecked. No measured shift was compared for Na. Measured with Ti alone, in other stacks: about +0.25 V for 1 nm of its oxide (Maeng et al., Applied Physics Letters 96, 082905, 2010).", "limits": "There is no silicon channel, gate metal or fixed charge, and the layer was put at the interface by hand. The potentials have no explicit long-range electrostatics. PET-MAD's energies favour large dipoles more than r²SCAN's do, so it probably exaggerates differences between layers. The slab's free faces can set its gap. The melt's height is fixed by an assumed volume for each oxide, which the added thickness mostly repeats.", "note": "This is one small glass. Its step scatters from glass to glass by 0.6 to 1.2 V, depending on the layer, so only the mean of many is a prediction. A state's shares are as the DFT code divides it among the atoms, and another division would give other shares.", "zero_of_the_shifts": "The blank only adds HfO₂ to HfO₂, which should shift nothing, yet its vacuum step lies 0.26 ± 0.05 V from that of the stack with no layer, for an unknown cause. So the zero of these shifts is unsure by about that much, and those from the blank were mostly more negative than the measured ones.", "threshold_shift_of_all_cells_V": {"mean": -0.97, "standard_error": 0.075, "cells": 127, "mean_from_the_stack_with_no_layer": -0.704}, "r2SCAN": {"vacuum_step_hafnia_less_silica_eV": 0.207, "slab_gap_eV": 3.127, "highest_filled_state_shares": {"Si": 0.05, "O": 0.94, "Hf": 0.0, "Na": 0.01, "Ti": 0.0}, "lowest_empty_state_shares": {"Si": 0.0, "O": 0.19, "Hf": 0.03, "Na": 0.0, "Ti": 0.78}, "threshold_shift_V": -1.611, "largest_force_left_eV_per_angstrom": 0.127, "dopants": {"Na": {"effective_coordination_number": 3.7, "oxygen_bond_angstrom": 2.376, "share_of_its_oxygens_on_Si": 0.8, "share_of_its_oxygens_on_Hf": 0.4}, "Ti": {"effective_coordination_number": 5.02, "oxygen_bond_angstrom": 1.924, "share_of_its_oxygens_on_Si": 0.36, "share_of_its_oxygens_on_Hf": 0.73}}, "Si_O_Si_bridges": 40, "oxygens_on_one_Si": 17, "O_O_bonds": 0}, "structure_from_the_learned_potentials": {"cell_angstrom": [10.5, 10.5, 28.0], "elements": "Si O Si O O Si Si O Si O O O O Si O Si O O O O Si O Si O O Si Si Si O O O O Si O O Si O O O Si O O O Si O Si O O O O O O O Si Si O O O O O O O Si Si Si O Si O O Si O O O Hf O O O Hf Hf O Hf O O O O O O O O O O Hf O O O Hf O O O Hf O O O O O Hf O O O Hf O Hf O Hf Hf O Hf O O O O O Hf Hf O Hf Hf O O O Hf O Hf Hf O O Hf O O O Hf O Hf Hf O O O Na Ti O O O O Ti Na Na Na Ti O O Ti O", "tags": "000011000110111111111010000111101010110101001101010011001110000000001100122111212212122122211111112122112221221221221211122211112212211221222111111111111111111111", "positions_angstrom": [[4.75, 7.036, 8.377], [2.42, 5.132, 5.631], [0.911, 1.338, 5.896], [9.968, 1.146, 5.127], [8.606, 1.349, 11.662], [7.116, 5.477, 9.006], [4.015, 5.354, 6.009], [6.361, 6.863, 8.587], [9.177, 10.267, 5.56], [1.942, 6.483, 8.513], [7.432, 9.584, 10.913], [8.077, 5.046, 7.73], [2.261, 3.837, 12.527], [4.542, 0.86, 10.957], [5.858, 4.588, 9.554], [1.151, 8.663, 11.381], [3.162, 4.416, 9.842], [2.269, 9.015, 12.498], [4.558, 0.941, 9.279], [10.033, 7.376, 9.197], [1.883, 4.947, 9.003], [4.184, 5.686, 7.618], [3.841, 9.366, 12.868], [8.884, 2.545, 7.842], [4.571, 6.675, 5.221], [6.017, 2.934, 5.984], [1.333, 4.062, 6.225], [7.291, 0.624, 10.906], [4.121, 10.467, 14.009], [0.102, 6.208, 14.793], [4.373, 9.833, 11.4], [9.097, 10.41, 7.2], [2.031, 2.241, 12.381], [2.568, 8.235, 5.24], [3.22, 1.717, 11.336], [8.727, 3.839, 6.869], [10.49, 9.79, 11.671], [7.18, 1.168, 9.317], [7.56, 3.459, 5.779], [10.099, 4.794, 15.504], [10.188, 4.301, 6.232], [5.958, 1.388, 11.523], [1.618, 2.688, 5.39], [0.97, 7.788, 8.593], [1.596, 8.794, 9.758], [10.058, 0.77, 11.192], [4.386, 8.223, 7.317], [0.664, 1.887, 11.568], [6.209, 0.022, 7.236], [9.985, 0.693, 9.568], [0.701, 8.116, 7.058], [10.209, 9.089, 5.04], [0.5, 4.738, 9.788], [3.871, 6.952, 14.345], [6.171, 10.5, 5.606], [0.667, 1.459, 7.496], [8.082, 5.832, 10.215], [2.738, 6.11, 13.52], [4.274, 6.763, 9.914], [5.818, 1.536, 5.145], [7.659, 10.104, 5.03], [1.819, 3.884, 7.746], [4.148, 8.184, 5.694], [5.887, 1.155, 8.346], [1.2, 8.951, 5.754], [4.926, 4.071, 5.592], [9.696, 1.158, 8.086], [5.078, 9.391, 5.105], [0.606, 7.14, 11.674], [4.532, 5.171, 10.374], [1.77, 10.483, 5.766], [5.759, 2.565, 7.555], [3.186, 7.653, 15.602], [4.261, 2.41, 22.546], [0.261, 9.413, 20.957], [3.021, 3.771, 15.279], [1.399, 0.597, 19.363], [5.244, 2.413, 18.74], [6.927, 7.659, 21.443], [1.511, 2.089, 17.43], [4.264, 5.908, 22.544], [3.118, 0.66, 22.967], [6.663, 0.688, 19.282], [5.56, 7.658, 22.915], [6.646, 7.684, 19.359], [0.263, 5.912, 20.957], [5.512, 9.412, 20.959], [4.904, 5.722, 14.637], [0.308, 4.159, 22.912], [8.037, 2.409, 21.154], [8.04, 5.91, 21.152], [0.886, 5.315, 13.163], [4.285, 7.512, 18.68], [4.56, 8.008, 13.338], [2.08, 5.966, 17.535], [2.71, 7.905, 17.499], [8.511, 4.475, 15.672], [9.334, 0.63, 19.246], [8.368, 4.16, 22.965], [0.245, 5.871, 18.664], [5.509, 2.411, 20.958], [3.12, 7.66, 22.966], [9.042, 2.128, 17.347], [1.406, 7.726, 19.239], [0.258, 2.408, 20.954], [9.513, 2.408, 22.542], [3.117, 4.16, 22.97], [9.174, 9.525, 17.303], [5.559, 4.159, 22.915], [9.516, 9.409, 22.545], [3.885, 9.663, 17.412], [9.512, 5.908, 22.542], [0.311, 0.661, 22.914], [8.064, 7.734, 17.825], [1.676, 4.16, 21.441], [2.79, 9.411, 21.155], [3.751, 1.732, 14.9], [5.512, 5.909, 20.958], [0.117, 3.822, 14.288], [4.211, 4.24, 18.324], [1.391, 4.071, 19.271], [8.37, 0.662, 22.97], [4.263, 9.41, 22.544], [6.926, 0.66, 21.444], [9.35, 7.755, 19.313], [0.051, 9.406, 18.882], [5.456, 5.848, 18.864], [4.071, 0.756, 19.252], [2.787, 2.411, 21.156], [2.79, 5.909, 21.155], [2.454, 3.944, 17.168], [5.56, 0.661, 22.916], [1.676, 0.659, 21.44], [5.34, 9.451, 18.82], [6.9, 5.921, 17.488], [8.038, 9.41, 21.161], [1.678, 7.66, 21.441], [0.385, 4.351, 16.874], [8.369, 7.657, 22.969], [0.31, 7.661, 22.913], [6.925, 4.16, 21.441], [6.571, 4.066, 19.309], [7.874, 3.95, 17.49], [0.016, 2.474, 18.793], [1.424, 9.54, 17.324], [2.088, 1.56, 13.815], [9.307, 4.242, 18.901], [8.544, 3.367, 13.247], [2.704, 0.585, 17.955], [3.889, 1.87, 16.987], [6.606, 2.343, 17.303], [4.916, 2.842, 13.817], [9.709, 5.057, 12.097], [8.072, 0.587, 17.907], [8.014, 8.493, 9.167], [0.082, 8.292, 15.543], [2.387, 1.985, 9.12], [9.866, 5.973, 10.571], [9.608, 6.615, 17.14], [4.746, 4.924, 11.918], [4.064, 4.446, 13.602], [6.783, 9.467, 17.446]]}, "structure_after_r2SCAN": {"cell_angstrom": [10.5, 10.5, 28.0], "elements": "Si O Si O O Si Si O Si O O O O Si O Si O O O O Si O Si O O Si Si Si O O O O Si O O Si O O O Si O O O Si O Si O O O O O O O Si Si O O O O O O O Si Si Si O Si O O Si O O O Hf O O O Hf Hf O Hf O O O O O O O O O O Hf O O O Hf O O O Hf O O O O O Hf O O O Hf O Hf O Hf Hf O Hf O O O O O Hf Hf O Hf Hf O O O Hf O Hf Hf O O Hf O O O Hf O Hf Hf O O O Na Ti O O O O Ti Na Na Na Ti O O Ti O", "tags": "000011000110111111111010000111101010110101001101010011001110000000001100122111212212122122211111112122112221221221221211122211112212211221222111111111111111111111", "positions_angstrom": [[4.75, 7.036, 8.377], [2.42, 5.132, 5.631], [0.911, 1.338, 5.896], [9.968, 1.146, 5.127], [8.543, 1.279, 11.671], [7.121, 5.482, 9.014], [4.015, 5.354, 6.009], [6.361, 6.863, 8.587], [9.177, 10.267, 5.56], [1.952, 6.487, 8.508], [7.35, 9.542, 10.883], [8.077, 5.046, 7.73], [2.219, 3.684, 12.57], [4.485, 0.756, 10.921], [5.87, 4.586, 9.564], [1.102, 8.627, 11.371], [3.165, 4.407, 9.827], [2.222, 8.978, 12.483], [4.54, 0.9, 9.247], [10.041, 7.345, 9.181], [1.882, 4.951, 9.002], [4.184, 5.686, 7.618], [3.821, 9.239, 12.804], [8.884, 2.545, 7.842], [4.571, 6.675, 5.221], [6.017, 2.934, 5.984], [1.333, 4.062, 6.225], [7.23, 0.581, 10.904], [4.169, 10.318, 13.94], [-0.016, 6.155, 14.816], [4.329, 9.715, 11.326], [9.097, 10.41, 7.2], [1.994, 2.098, 12.4], [2.568, 8.235, 5.24], [3.144, 1.585, 11.302], [8.727, 3.839, 6.869], [10.422, 9.734, 11.646], [7.16, 1.182, 9.336], [7.56, 3.459, 5.779], [9.947, 4.79, 15.672], [10.188, 4.301, 6.232], [5.878, 1.304, 11.515], [1.618, 2.688, 5.39], [0.97, 7.788, 8.593], [1.58, 8.791, 9.762], [9.996, 0.722, 11.196], [4.386, 8.223, 7.317], [0.596, 1.818, 11.622], [6.209, 0.022, 7.236], [9.964, 0.691, 9.569], [0.701, 8.116, 7.058], [10.209, 9.089, 5.04], [0.503, 4.725, 9.783], [3.772, 6.808, 14.288], [6.171, 10.5, 5.606], [0.667, 1.459, 7.496], [8.076, 5.876, 10.217], [2.658, 5.946, 13.48], [4.281, 6.745, 9.916], [5.818, 1.536, 5.145], [7.659, 10.104, 5.03], [1.819, 3.884, 7.746], [4.148, 8.184, 5.694], [5.887, 1.155, 8.346], [1.2, 8.951, 5.754], [4.926, 4.071, 5.592], [9.696, 1.158, 8.086], [5.078, 9.391, 5.105], [0.559, 7.115, 11.667], [4.534, 5.151, 10.38], [1.77, 10.483, 5.766], [5.759, 2.565, 7.555], [3.045, 7.494, 15.522], [4.174, 1.987, 22.505], [0.174, 8.991, 20.916], [3.005, 3.532, 15.278], [1.312, 0.184, 19.315], [5.179, 2.022, 18.693], [6.84, 7.237, 21.402], [1.434, 1.717, 17.41], [4.177, 5.486, 22.504], [3.031, 0.238, 22.926], [6.586, 0.27, 19.218], [5.473, 7.236, 22.874], [6.6, 7.274, 19.305], [0.176, 5.489, 20.916], [5.424, 8.99, 20.918], [4.81, 5.593, 14.618], [0.221, 3.737, 22.871], [7.95, 1.987, 21.113], [7.952, 5.487, 21.111], [0.781, 5.166, 13.258], [4.232, 7.102, 18.6], [4.473, 7.844, 13.261], [2.046, 5.6, 17.501], [2.631, 7.529, 17.462], [8.413, 4.14, 15.647], [9.248, 0.188, 19.207], [8.28, 3.737, 22.924], [0.184, 5.436, 18.65], [5.422, 1.988, 20.918], [3.032, 7.238, 22.926], [8.976, 1.706, 17.32], [1.342, 7.336, 19.2], [0.171, 1.986, 20.913], [9.426, 1.986, 22.501], [3.03, 3.738, 22.929], [9.109, 9.092, 17.247], [5.472, 3.736, 22.874], [9.428, 8.986, 22.504], [3.815, 9.278, 17.413], [9.425, 5.486, 22.501], [0.224, 0.238, 22.873], [7.958, 7.293, 17.736], [1.589, 3.737, 21.4], [2.702, 8.988, 21.114], [3.76, 1.549, 14.874], [5.424, 5.487, 20.917], [0.05, 3.779, 14.403], [4.128, 3.841, 18.316], [1.316, 3.677, 19.24], [8.282, 0.239, 22.928], [4.176, 8.988, 22.503], [6.839, 0.237, 21.403], [9.318, 7.254, 19.148], [-0.022, 8.981, 18.834], [5.371, 5.431, 18.83], [3.991, 0.379, 19.214], [2.699, 1.988, 21.115], [2.703, 5.486, 21.114], [2.367, 3.58, 17.155], [5.472, 0.239, 22.875], [1.589, 0.237, 21.399], [5.278, 9.034, 18.781], [6.805, 5.506, 17.449], [7.951, 8.988, 21.12], [1.591, 7.237, 21.4], [0.332, 4.035, 16.881], [8.282, 7.234, 22.928], [0.223, 7.239, 22.872], [6.838, 3.737, 21.4], [6.504, 3.651, 19.261], [7.817, 3.543, 17.451], [-0.061, 2.053, 18.772], [1.341, 9.162, 17.287], [2.082, 1.356, 13.803], [9.239, 3.808, 18.884], [8.479, 3.303, 13.386], [2.64, 0.21, 17.924], [3.826, 1.518, 16.945], [6.526, 1.959, 17.238], [4.887, 2.703, 13.783], [9.678, 4.962, 12.079], [8.005, 0.161, 17.862], [8.035, 8.393, 9.241], [0.133, 8.381, 15.362], [2.393, 2.014, 9.117], [9.869, 5.943, 10.602], [9.478, 6.008, 17.018], [4.709, 4.847, 11.919], [4.003, 4.289, 13.585], [6.708, 9.022, 17.394]]}, "run_times": ["melt and quench of 2 cells with the learned potential PET-MAD, 64 runs (162 atoms): 1,758 to 5,861 s each on 4 vCPUs (AMD EPYC, Intel Xeon).", "r²SCAN relaxation, 127 runs (162 atoms): 90 to 885 s each on 16 vCPUs (AMD EPYC, Intel Xeon).", "HSE06 single point, 4 runs (162 atoms): 445 to 780 s each on 16 vCPUs (AMD EPYC, Intel Xeon)."]}